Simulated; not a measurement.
{"formula": "Ce5Ga2Ge", "space_group": "I4/mcm", "property": "electric field gradients and quadrupole couplings", "method": {"name": "r²SCAN", "program": "dft", "known_error": "In our tests on 74 crystals, none a known magnet or with a U, 83 quadrupole couplings lay typically 10% from the measured ones, but small ones can be far off, and in four salts with nearly degenerate d orbitals Fe's Mössbauer splittings were mostly 1.6 to 3 times too large."}, "notes": ["The gradients are for atoms at rest. Vzz is the tensor's principal value of largest size. A coupling is the size of eQVzz/h, for the isotope's tabulated quadrupole moment Q (Stone, IAEA, INDC(NDS)-0833, 2021). A site's number counts its element's sites in the structure's order.", "Spin–orbit coupling is left out, which can move the gradients at and beside Ce. In our tests it moved some heavy elements' by next to nothing, and Bi's in Bi₂Se₃ by over half.", "The gradients are those of the magnetic state, whose order, uneven filling of the orbitals or slight distortion can give a site a gradient or an asymmetry that the structure's symmetry forbids. Where it makes a site's atoms differ, the largest is given. An NQR line leaves out the hyperfine field of that order, which would split it.", "The remaining notes are on the crystal's structure and ground state.", "r²SCAN leaves the 4f electron of trivalent Ce at the Fermi level, which can make an insulator a metal. A partly filled 4f shell has several states in r²SCAN, and a calculation can end in one that is up to 0.1 eV per atom above the lowest.", "r²SCAN can give a metal moments that are too large, or that the real one lacks, and can choose the wrong order."], "caution": "Some of these results are doubtful; see the notes after them.", "structure": {"cell": {"a": 8.143, "c": 12.591}, "sites": [["Ce", "4c", 0, 0, 0], ["Ce", "16l", 0.1772, 0.6772, 0.1593], ["Ga", "8h", 0.3834, 0.8834, 0], ["Ge", "4a", 0, 0, 0.25]], "relaxed_in": "r²SCAN", "starting_structure": "a calculated one from the Materials Project"}, "values": {"sites": {"Ce1": {"Vzz_1e21_V_per_m2": null}, "Ce2": {"Vzz_1e21_V_per_m2": null}, "Ga": {"Vzz_1e21_V_per_m2": -2.74, "asymmetry": 0.34, "Vzz_axis": "at right angles to c", "isotope": "69Ga", "quadrupole_coupling_size_MHz": 11.3, "highest_NQR_line_MHz": 5.76}, "Ge": {"Vzz_1e21_V_per_m2": -5.41, "asymmetry": 0.0, "isotope": "73Ge", "quadrupole_coupling_size_MHz": 25.6, "highest_NQR_line_MHz": 4.27}}}, "ground_state": {"method": "r²SCAN", "program": "dft", "energy_above_hull_meV_per_atom": 20, "magnetic_order": "ferromagnetic", "kind_of_order_is_decided_in_this_method": false}, "notes_on_the_results": {"notes": ["In 10²¹ V/m², Vzz comes out as −4.95 (asymmetry 0.00) at Ce1 and +10.4 (asymmetry 0.69) at Ce2. That isn't given as a value, since the f shell may be partly filled, and this calculation can't be relied on for which of its orbitals are filled.", "By Löwdin's projections, Ga's p orbital along the axis of Vzz holds 0.83 electrons, and the two across it 0.76 each on average. These counts move charge from anions to cations, so they compare only between sites with like neighbours, and to about 0.03 electron. In our tests an imbalance of under 0.2 electron followed the gradient poorly.", "At Ge, a coarser mesh of k-points may change the gradient by up to a quarter, or by 0.04 × 10²¹ V/m² where it is small.", "The remaining notes are on the crystal's structure and ground state.", "The magnetic order is undecided, since the states that were compared may fill their orbitals differently."]}, "run_times": {"this_property": ["r²SCAN single point with electric field gradients, 2 runs (16 atoms, spin-polarised): 3.0 min (6×6×6 k-mesh) and 4.8 min (8×8×8 k-mesh) on 16 vCPUs (AMD EPYC).", "r²SCAN single point (16 atoms, 6×6×6 k-mesh, spin-polarised): 3.3 min on 16 vCPUs (AMD EPYC).", "Together these used 3.0 vCPU-hours."]}}